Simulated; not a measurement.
{"formula": "Sr3CaSb2", "space_group": "Ibam", "property": "a calculation that gave no result", "of": {"calculation": "magnetocrystalline anisotropy", "settings": {"functional": "r2SCAN", "self-consistent": false}}, "method": {"name": "magnetocrystalline anisotropy, for the crystal as relaxed in r²SCAN+rVV10", "program": "dft"}, "caution": "The crystal's structure or ground state is in some doubt; see the notes after the results.", "structure": {"cell": {"a": 6.899, "b": 17.82, "c": 6.884}, "sites": [["Sr", "4a", 0, 0, 0.25], ["Sr", "8j", 0.2465, 0.3224, 0], ["Ca", "4b", 0.5, 0, 0.25], ["Sb", "8j", 0.2447, 0.6324, 0]], "relaxed_in": "r²SCAN+rVV10", "starting_structure": "a calculated one from the Alexandria database"}, "ground_state": {"method": "r²SCAN+rVV10", "program": "dft", "energy_above_hull_meV_per_atom": 74, "magnetic_order": "ferromagnetic", "kind_of_order_is_decided_in_this_method": false}, "notes_on_the_results": {"notes": ["The anisotropy is not settled, since the spins' response to spin–orbit coupling could not be solved.", "The remaining notes are on the crystal's structure and ground state.", "Another structure of this formula, one from Alexandria in space group Immm, lies 48 meV per atom below the crystal.", "The magnetic order is undecided, since the lowest states are too close to rank with confidence. DFT often gives a metal weak moments that the real one lacks, so this one's may not be real."]}, "run_times": {"this_calculation": ["r²SCAN single point with force-theorem magnetic anisotropy, stopped by an error (12 atoms, 128 k-points, spin-polarised): 95 s on 16 vCPUs (Intel Xeon)."]}}